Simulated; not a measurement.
{"formula": "Cs4InSbBr12", "space_group": "P4/mmm", "property": "Mössbauer parameters", "of": {"nucleus": "121Sb"}, "method": {"name": "r²SCAN+rVV10", "program": "dft", "known_error": "In our tests its isomer shifts missed 16 measured ones by 0.5 mm/s on average, and its quadrupole couplings missed 83 measured ones of various elements, three of them Sb's, by 10% in the median."}, "notes": ["The parameters are for atoms at rest. Velocities are for the γ ray of 37.13 keV. The coupling is eQVzz, for the ground level's tabulated quadrupole moment Q of −543 mb (Stone, IAEA, INDC(NDS)-0833, 2021).", "The isomer shift is against InSb, from the density at the nucleus by a straight line that is fitted to the measured shifts of 16 sites. In our tests that line put InSb itself at +0.47 mm/s, and not at zero. How well it ranks similar crystals hasn't been tested.", "Spin–orbit coupling is left out, which can move the gradients at and beside In and Sb. In our tests it moved some heavy elements' by next to nothing, and Bi's in Bi₂Se₃ by over half."], "caution": "The crystal's structure or ground state is in some doubt; see the notes after the results.", "values": {"sites": {"Sb": {"isomer_shift_mm_per_s": 2.31, "quadrupole_coupling_mm_per_s": 0.6, "Vzz_1e21_V_per_m2": -1.36, "asymmetry": 0, "Vzz_axis": "along c (towards a neighbouring Br)"}}}, "structure": {"cell": {"a": 7.667, "c": 10.587}, "sites": [["Cs", "4i", 0, 0.5, 0.2335], ["In", "1a", 0, 0, 0], ["Sb", "1d", 0.5, 0.5, 0.5], ["Br", "2g", 0, 0, 0.2574], ["Br", "2h", 0.5, 0.5, 0.2565], ["Br", "4j", 0.2473, 0.2473, 0], ["Br", "4k", 0.2612, 0.2612, 0.5]], "relaxed_in": "r²SCAN+rVV10", "starting_structure": "a guess, made by putting other elements into another crystal's structure, and relaxing or resizing it with learned potentials"}, "ground_state": {"method": "r²SCAN+rVV10", "program": "dft", "energy_above_hull_meV_per_atom": 0, "magnetic_order": "none"}, "notes_on_the_results": {"notes": ["By Löwdin's projections, Sb's valence shell holds 1.42 s and 2.37 p electrons, of which the p orbital along the axis of Vzz holds 0.79 electrons, and the two across it 0.79 each on average. These counts move charge from anions to cations, so they compare only between sites with like neighbours, and to about 0.03 electron. In our tests an imbalance of under 0.2 electron followed the gradient poorly. In a few test crystals an s electron was worth about −19 mm/s of shift, and a p electron +1.", "The remaining notes are on the crystal's structure and ground state.", "In r²SCAN+rVV10, a gap as narrow as this crystal's is often half the real one, or less."]}, "run_times": {"this_property": ["r²SCAN+rVV10 single point with electric field gradients (18 atoms, 64 k-points): 36 s on 4 vCPUs (Intel Xeon).", "r²SCAN+rVV10 single point (18 atoms, 64 k-points): 76 s on 4 vCPUs (Intel Xeon).", "Together these used 7.5 vCPU-minutes."]}}